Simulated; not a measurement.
{"formula": "Tl4PoSe4", "space_group": "C2/m", "property": "relaxed structure and formation energy", "method": {"name": "r²SCAN+rVV10", "program": "our DFT code", "known_error": "On compounds with a large volume per atom in our tests, it missed measured formation enthalpies by 0.06 eV per atom and volumes by 1.7% on average."}, "notes": ["A learned potential took the relaxation's first steps, and DFT finished it. No distortion of lower symmetry was looked for, except any that an order of spins or orbitals brings, so the crystal may be unstable against one.", "The values with spin–orbit coupling rest on a further run, with no atom moved. All the others leave it out. In our tests on six compounds, our DFT code and VASP differed by 0.01 eV per atom on average in the coupling's effect on the formation energy. The states at the Fermi level that it has with the coupling are averaged over about 0.1 eV.", "The hull is built from a list of measured and predicted phases of these elements, in the same method. Most of those were relaxed by a learned potential and then loosely by DFT, which in a few left the potential's cell as it was.", "Without spin–orbit coupling, which lowers free atoms of Tl, Pb, Bi and Po, the cohesive energy is too high.", "The density takes Po's mass number as 209.", "A label such as Tl1 counts that element's sites, in the structure's order.", "Our list of phases has no other structure of this formula, so none was compared.", "Nearly all the compounds of Po from which the hull is built are copies of like elements' compounds, so a missing competing phase is likelier than usual.", "Polonium has no stable isotope, so this crystal is radioactive.", "Without spin–orbit coupling, the gap in r²SCAN+rVV10 of a compound of Pb, Bi or Po can be far wider than the real one, as it is in PbTe and Bi₂Te₃.", "With spin–orbit coupling a gap in r²SCAN+rVV10 is usually too narrow, so it needn't be nearer the real one than the gap without."], "caution": "Some of these results are doubtful; see the notes after them.", "structure": {"cell": {"a": 13.815, "b": 4.216, "c": 10.718, "beta": 121.21}, "sites": [["Tl", "4i", 0.178, 0, 0.7488], ["Tl", "4i", 0.4212, 0, 0.6022], ["Po", "2a", 0, 0, 0], ["Se", "4i", 0.1788, 0, 0.2989], ["Se", "4i", 0.3845, 0, 0.0571]], "relaxed_in": "r²SCAN+rVV10", "before_relaxation": {"source": "a guess, made by putting other elements into another crystal's structure, with its cell estimated from like compounds, by learned potentials and a fit to DFT's volumes", "space_group": "C2/m", "cell": {"a": 14.258, "b": 4.215, "c": 10.858, "beta": 121.23}, "sites": [["Tl", "4i", 0.1855, 0, 0.7549], ["Tl", "4i", 0.4207, 0, 0.6009], ["Po", "2a", 0, 0, 0], ["Se", "4i", 0.1764, 0, 0.2976], ["Se", "4i", 0.3889, 0, 0.0592]]}}, "values": {"formation_energy_eV_per_atom": -0.386, "energy_above_hull_meV_per_atom": 0, "cohesive_energy_eV_per_atom": 2.9, "band_gap_eV": 0.19, "gap_is_direct": false, "least_direct_gap_eV": 0.66, "density_g_per_cm3": 8.35, "volume_Å3_per_atom": 29.66, "magnetic_order": "none", "formation_energy_with_spin_orbit_eV_per_atom": -0.301, "band_gap_with_spin_orbit_eV": 0.0, "states_at_fermi_level_with_spin_orbit_per_eV_per_atom": 0.04, "dimensions_of_bonding": 3, "is_polar": false, "nearest_neighbours_Å": {"Po–Se": 2.86, "Tl–Se": 3.0}, "neighbours": {"Tl1": "5 Se (1 at 3.05, 2 at 3.11 and 2 at 3.37 Å) and 2 Tl at 3.70 Å", "Tl2": "4 Se (2 at 3.00, 1 at 3.22 and 1 at 3.24 Å) and 5 Tl (2 at 3.70, 1 at 3.80 and 2 at 3.89 Å)", "Po": "6 Se (2 at 2.86 and 4 at 2.89 Å) [PoSe₆ octahedron, angles 87 to 93°]", "Se1": "1 Po at 2.86 Å and 5 Tl (2 at 3.00, 2 at 3.11 and 1 at 3.24 Å)", "Se2": "2 Po at 2.89 Å and 4 Tl (1 at 3.05, 1 at 3.22 and 2 at 3.37 Å)"}, "lowest_mixture_of_other_formulas": [{"formula": "Tl2PoSe3", "space_group": "Pnma", "share_of_atoms": 0.593, "formation_energy_eV_per_atom": -0.302, "structure_is_by_analogy": true}, {"formula": "Tl5Se3", "space_group": "P4/n", "share_of_atoms": 0.395, "formation_energy_eV_per_atom": -0.415, "structure_is_from": "the Materials Project"}, {"formula": "Po", "space_group": "P3_221", "share_of_atoms": 0.012, "formation_energy_eV_per_atom": -0.024, "lies_below_the_elements_reference": true, "structure_is_by_analogy": true}], "energy_above_that_mixture_meV_per_atom": -43}, "notes_on_the_results": {"notes": ["With a gap as narrow as this crystal's, r²SCAN+rVV10 can put the wrong valley lowest, as it does in Ge.", "Through its 5 Se, Tl1 shares edges with 5 Tl and 3 Po, and corners with 7 Tl (Tl–Se–Tl 68 to 172°) and 2 Po. Through its 4 Se, Tl2 shares edges with 3 Tl and 2 Po, and corners with 9 Tl (Tl–Se–Tl 68 to 172°) and 1 Po. Through its 6 Se, Po shares edges with 10 Tl and 2 Po, and corners with 6 Tl.", "The formation energy is relative to hcp Tl, simple cubic Po and trigonal Se.", "The relaxed crystal is itself among the listed phases, one built by analogy with a form of Tl₄TeSe₄.", "No moments survive from a start with parallel spins.", "The band gap is indirect, from the zone-boundary point k = (0, 0, 0.5) to a point near k = (1.01, 0, −0.26). The least direct gap lies at a point near k = (1.06, 0, −0.2). Here k is in the reciprocal axes of the conventional cell.", "With spin–orbit coupling it has no gap, as the valence and conduction bands overlap by at least 0.21 eV."]}, "run_times": {"relaxation_and_ground_state": ["The learned potential PET-MAD, first guess at the structure, which DFT may not use (9 atoms): 9 s on 4 vCPUs (Intel Xeon).", "Our DFT code, r²SCAN+rVV10 single point, 2 runs (9 atoms): 35 s (48 k-points) and 71 s (36 k-points, spin-polarised) on 4 vCPUs (Intel Xeon).", "Our DFT code, r²SCAN+rVV10 relaxation, 2 runs (9 atoms): 73 s (144 k-points, 5 steps) and 2.0 min (81 k-points, 13 steps) on 16 vCPUs (Intel Xeon).", "Our DFT code, r²SCAN+rVV10 single point with band energies, 3 runs (9 atoms, 108 k-points): from 18 s (bands at 36 k-points) to 29 s (bands at 159 k-points) on 16 vCPUs (Intel Xeon), summing to 68 s.", "Our DFT code, r²SCAN+rVV10+SOC single point with band energies (9 atoms, 48 k-points, bands at 13 k-points): 59 s on 16 vCPUs (Intel Xeon).", "Our DFT code, r²SCAN+rVV10+SOC single point with density of states (9 atoms, 81 k-points, 648-point k-mesh for the density of states): 5.2 min on 16 vCPUs (Intel Xeon).", "Together these used 3.0 vCPU-hours."]}}